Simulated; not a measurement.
{"formula": "Bi2TeSeI2", "space_group": "Pm", "property": "refractive index and optical absorption", "method": {"name": "r²SCAN with spin–orbit coupling, by independent particles, with the shift that would give HSE06's gap without the coupling, and without excitons, local fields or phonons", "program": "dft", "known_error": "In our tests it missed 15 measured gaps of compounds of Tl, Pb or Bi by 0.4 eV on average, mostly too low, and eight refractive indices were 4% too high."}, "notes": ["Each transition is smeared by 0.1 eV, which limits how well an onset is placed.", "Local fields would lower the index and the absorption most for light polarised perpendicular to its layers. In our tests on four layered semiconductors, that index less the one within the layers was 0.2 to 0.6 too high, so a large birefringence may be half the real one, and a small one many times too small or of the wrong sign.", "The remaining notes are on the crystal's structure and ground state.", "Without spin–orbit coupling, the gap in r²SCAN+rVV10 of a compound of Pb, Bi or Po can be far wider than the real one, as it is in PbTe and Bi₂Te₃.", "With spin–orbit coupling a gap in r²SCAN+rVV10 is usually too narrow, so it needn't be nearer the real one than the gap without."], "caution": "Some of these results are doubtful; see the notes after them.", "structure": {"cell": {"a": 6.876, "b": 4.287, "c": 7.598, "beta": 90.78}, "sites": [["Bi", "1a", 0, 0, 0], ["Bi", "1b", 0.0327, 0.5, 0.4473], ["Te", "1a", 0.2937, 0, 0.2986], ["Se", "1b", 0.7816, 0.5, 0.1493], ["I", "1a", 0.7398, 0, 0.6328], ["I", "1b", 0.2891, 0.5, 0.8162]], "relaxed_in": "r²SCAN+rVV10", "starting_structure": "a calculated one from the Open Quantum Materials Database"}, "values": {"refractive_index_at_long_wavelengths": 3.44, "electronic_permittivity": 11.9, "refractive_index_at_589_nm": 3.79, "refractive_index_at_589_nm_by_polarisation": {"along b": 3.74, "at 20° from c": 3.77, "at 21° from a": 3.9}, "birefringence_at_long_wavelengths": 0.434, "birefringence_at_589_nm": 0.157, "abbe_number": null, "onset_of_direct_absorption_at_1_per_μm_eV": 1.08, "onset_above_band_gap_eV": 0.2, "onset_of_direct_absorption_at_10_per_μm_eV": 1.41, "direct_absorption_at_589_nm_per_μm": 22, "efficiency_of_an_ideal_solar_cell_0.5_μm_thick_by_direct_absorption_percent": 24.4}, "ground_state": {"method": "r²SCAN+rVV10", "program": "dft", "energy_above_hull_meV_per_atom": 12, "magnetic_order": "none"}, "notes_on_the_results": {"notes": ["Every transition is moved up by 0.27 eV, which without the coupling would make the least direct gap 2.00 eV, as in HSE06. The coupling narrows r²SCAN's least direct gap by 0.98 eV, to 0.75 eV, which the shift makes 1.02 eV. It narrows r²SCAN's band gap by 0.92 eV, and the same change turns the 1.80 eV in HSE06 into 0.88 eV.", "Some polarisation reaches 1 per μm at 1.03 eV, and at 1.26 eV all of them do, a spread of 0.23 eV. The first polarisation lies along b and the last perpendicular to the bc plane, 90° apart.", "Up to 8 eV, the mean ε₂, smoothed by 0.1 eV, has peaks of 14 at 3.2 eV and 12 at 4.5 eV.", "Light of 589 nm lies above the direct gap, so the index there is the real part of a complex one, which we haven't tested and which can change fast with the wavelength. The mean index rises by 0.0241 from 656 to 486 nm, for an Abbe number of 115.6, which doesn't count, since the crystal absorbs at or near those wavelengths.", "Sunlight (AM1.5G) offers 52.1 mA/cm² above the band gap of 0.88 eV, of which a film 500 nm thick on a mirror, with no reflection at its front, absorbs 45.1 by direct transitions. With only the radiative loss of a perfect absorber with that gap, a film's efficiency would be 24.4%.", "Without the coupling, by the same functional and shift, absorption would reach 1 per μm at 2.09 eV, which is 0.29 eV above its band gap of 1.80 eV; the spread between polarisations would be 0.19 eV; at 589 nm the absorption would be 0.94 per μm and the index 3.87; a film's efficiency would be 17.9%."]}, "run_times": {"this_property": ["r²SCAN single point, 2 runs (6 atoms): 10 s (48 k-points) and 22 s (168 k-points) on 4 vCPUs (Intel Xeon).", "r²SCAN single point with band energies, 2 runs (6 atoms, 48 k-points): 21 s (bands at 44 k-points) and 30 s (bands at 94 k-points) on 4 vCPUs (Intel Xeon).", "HSE06 single point with band energies (6 atoms, 48 k-points, bands at 7 k-points): 24 s on 16 vCPUs (Intel Xeon).", "r²SCAN+SOC single point with band energies (6 atoms, 48 k-points, with a search for the band edges over many further k-points): 16 s on 16 vCPUs (Intel Xeon).", "r²SCAN+SOC single point with independent-particle optics (6 atoms, 216 k-points, 1,728-point k-mesh for the optics, 174 bands): 13 min on 16 vCPUs (Intel Xeon).", "r²SCAN single point with independent-particle optics (6 atoms, 216 k-points, 1,728-point k-mesh for the optics, 87 bands): 2.8 min on 16 vCPUs (Intel Xeon).", "r²SCAN single point with independent-particle optics (6 atoms, 80 k-points, 20-point k-mesh for the optics, 87 bands, k·p interpolation between the k-points): 64 s on 4 vCPUs (Intel Xeon).", "Together these used 4.4 vCPU-hours."]}}